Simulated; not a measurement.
{"material": "amorphous SiO₂/largely crystalline HfO₂ with an oxide layer of 50% Ta and 50% W, at 3.6×10¹⁴ cations/cm²", "family": "thinner and thicker dipole layers between amorphous silica and largely crystalline hafnia", "design": {"dopant": "W", "codopant": "Ta", "share": 50, "cations": 4}, "added_cations_1e14_per_cm2": {"Ta": 1.81, "W": 1.81}, "method": "Learned potentials made this structure. NEP89 quenched the two films, and PET-MAD relaxed them, and then, with every mass set to 25 u, melted the middle of the stack at 5000 K, held it at 3200 K for 4.5 ps, cooled it to 1400 K in 9 ps and then to 100 K, and relaxed it. r²SCAN at 500 eV (PAW, Γ point, dipole correction) then relaxed it for up to 12 steps, towards 0.12 eV/Å. Atoms tagged 0 stayed where the potentials put them, and those tagged 2 moved as one body. The undoped stacks' and crystalline oxides' values were calculated beforehand in the DFT code, with the same PAW files. A threshold shift is the vacuum step of a blank, which is the same stack with a layer of HfO₂, less this stack's. The blank's layer has as many cations as this one. What HSE06 adds to the blank is taken from a blank with eight. No cell was tested for whether bonds still join the silica to the hafnia.", "check_against_measurements": "At this dose the method failed its check. With La, Al and Y, mean shifts from the blank were 0.165 V off, where predicting no shift gives 0.166, though the three came out in the measured order. From the stack with no layer, which wasn't the check's zero, they were 0.05 V off. The measured values were interpolated or scaled from other doses, and the other elements and quantities are unchecked at this one. Measured with Ta alone, in other stacks: about +0.1 V from a cap of unknown dose (Sato et al., VLSI Symposium 2008). No measured shift was compared for W.", "limits": "There is no silicon channel, gate metal or fixed charge, and the layer was put at the interface by hand. The potentials have no explicit long-range electrostatics. PET-MAD's energies favour large dipoles more than r²SCAN's do, so it probably exaggerates differences between layers. The slab's free faces can set its gap. The melt's height is fixed by an assumed volume for each oxide, which the added thickness mostly repeats.", "note": "This is one small glass. Its step scatters from glass to glass by 0.6 to 1.2 V, depending on the layer, so only the mean of many is a prediction. A state's shares are as the DFT code divides it among the atoms, and another division would give other shares.", "zero_of_the_shifts": "The blank only adds HfO₂ to HfO₂, which should shift nothing, yet its vacuum step lies 0.21 ± 0.05 V from that of the stack with no layer, for an unknown cause. So the zero of these shifts is unsure by about that much, and those from the blank were mostly more negative than the measured ones. This layer's mean shift is negative from the blank and positive from the stack with no layer, so the calculation doesn't show which way it moves a threshold.", "threshold_shift_of_all_cells_V": {"mean": -0.165, "standard_error": 0.078, "cells": 126, "mean_from_the_stack_with_no_layer": 0.047}, "left_out_of_the_mean_because": "the gap was under 0.2 eV", "r2SCAN": {"vacuum_step_hafnia_less_silica_eV": -3.596, "slab_gap_eV": 0.065, "highest_filled_state_shares": {"O": 0.94, "Si": 0.06, "Hf": 0.0, "Ta": 0.0, "W": 0.01}, "lowest_empty_state_shares": {"O": 0.42, "Si": 0.0, "Hf": 0.07, "Ta": 0.06, "W": 0.45}, "threshold_shift_V": 1.641, "largest_force_left_eV_per_angstrom": 0.517, "dopants": {"Ta": {"effective_coordination_number": 4.71, "oxygen_bond_angstrom": 1.933, "share_of_its_oxygens_on_Si": 0.3, "share_of_its_oxygens_on_Hf": 0.5}, "W": {"effective_coordination_number": 4.92, "oxygen_bond_angstrom": 1.85, "share_of_its_oxygens_on_Si": 0.36, "share_of_its_oxygens_on_Hf": 0.55}}, "Si_O_Si_bridges": 42, "oxygens_on_one_Si": 12, "O_O_bonds": 0}, "structure_from_the_learned_potentials": {"cell_angstrom": [10.5, 10.5, 28.0], "elements": "O O O O O Si O Si O O O O Si O Si O Si O Si O O O O Si O Si Si Si O Si O O O Si O Si Si O Si Si O O Si O O Si O Si O O O O O O O Si Si O O O O Si O O O O O O Si O O Si O O O O Hf O Hf Hf Hf Hf O O O O O O O Hf O O O O O O Hf O Hf Hf O O O O O O Hf O O O O Hf O Hf O O O Hf O Hf O O O O Hf O O O O O Hf Hf Hf O O Hf Hf O O Hf O Hf Hf Hf O O Ta O O O W O O O Ta W O O O", "tags": "111010001010100110011111111010010001111111010010001100111010000001000010112111222221212221211121221211112122112121212222221122122212111112112112111111111111111", "positions_angstrom": [[4.088, 1.758, 10.276], [2.34, 7.695, 9.608], [3.439, 6.349, 11.446], [7.817, 4.798, 7.774], [9.532, 1.178, 9.28], [1.522, 1.25, 6.023], [5.402, 3.393, 7.517], [4.64, 0.647, 6.154], [3.93, 5.639, 17.352], [2.52, 8.545, 5.203], [4.196, 4.672, 9.551], [1.077, 5.396, 6.504], [4.431, 0.497, 9.267], [9.558, 6.74, 7.735], [8.636, 4.002, 6.618], [8.198, 0.388, 14.596], [1.967, 6.763, 10.848], [3.071, 0.876, 5.909], [10.462, 2.067, 8.376], [1.392, 5.31, 10.502], [3.153, 10.037, 14.838], [7.486, 6.715, 9.42], [3.726, 1.445, 13.059], [0.235, 4.241, 10.267], [2.312, 2.088, 15.34], [9.806, 7.473, 12.441], [8.954, 5.806, 14.633], [1.106, 8.886, 5.92], [2.384, 7.076, 15.866], [4.436, 5.568, 5.522], [0.708, 10.421, 5.46], [0.817, 3.139, 9.304], [4.964, 9.688, 5.521], [10.241, 6.297, 6.316], [1.336, 2.779, 5.418], [5.874, 9.512, 11.542], [4.454, 5.119, 11.08], [7.058, 10.323, 12.262], [3.492, 2.314, 11.69], [8.429, 10.314, 13.112], [7.693, 2.293, 16.66], [9.434, 5.029, 9.8], [2.011, 4.146, 6.05], [9.294, 8.942, 12.925], [1.316, 8.785, 7.547], [4.153, 4.334, 8.002], [1.853, 2.358, 11.624], [5.995, 3.208, 5.993], [0.04, 7.7, 5.538], [4.352, 5.691, 7.143], [10.18, 3.556, 11.655], [0.757, 7.53, 11.682], [7.597, 3.036, 5.887], [9.241, 5.176, 5.648], [3.045, 10.166, 9.169], [2.661, 0.992, 14.227], [7.101, 6.684, 10.977], [9.753, 3.099, 7.359], [6.319, 8.008, 11.342], [5.626, 4.54, 5.128], [3.855, 8.33, 7.442], [4.02, 8.399, 5.812], [4.667, 7.1, 5.076], [5.421, 1.825, 5.389], [1.115, 1.322, 7.568], [5.512, 10.15, 10.122], [2.792, 3.655, 7.403], [5.012, 0.698, 7.738], [2.661, 8.774, 8.464], [3.067, 4.83, 5.008], [4.102, 3.794, 11.966], [8.626, 5.834, 8.704], [5.595, 3.052, 18.705], [7.328, 4.978, 17.21], [2.287, 1.978, 22.991], [0.252, 10.488, 17.181], [2.082, 6.785, 17.821], [4.978, 0.329, 16.926], [7.537, 8.376, 22.564], [2.285, 5.79, 21.469], [0.536, 8.377, 22.566], [0.537, 3.126, 22.566], [7.537, 6.903, 21.176], [7.81, 7.502, 18.176], [0.536, 9.628, 20.982], [2.339, 0.357, 19.331], [0.537, 1.654, 21.176], [5.788, 7.231, 22.99], [0.537, 4.378, 20.983], [0.992, 3.596, 15.714], [9.284, 9.67, 22.937], [4.008, 6.932, 13.757], [2.441, 5.708, 19.45], [7.85, 4.781, 14.032], [9.286, 1.978, 22.99], [2.655, 8.63, 18.301], [4.037, 8.376, 22.567], [7.536, 1.653, 21.176], [5.979, 6.715, 17.562], [5.786, 5.79, 21.468], [1.261, 0.693, 13.422], [9.36, 0.94, 12.286], [2.328, 3.14, 18.844], [10.076, 6.467, 13.685], [2.286, 7.229, 22.992], [2.514, 4.688, 14.841], [5.785, 0.54, 21.465], [9.286, 7.229, 22.991], [5.892, 0.265, 19.415], [5.467, 8.404, 18.549], [4.034, 4.376, 20.985], [0.807, 9.592, 18.768], [7.536, 9.627, 20.98], [0.431, 3.763, 18.939], [4.034, 9.626, 20.983], [0.203, 7.663, 18.05], [2.284, 9.671, 22.94], [2.286, 0.541, 21.467], [0.537, 6.904, 21.177], [9.286, 0.541, 21.465], [5.786, 1.98, 22.991], [5.786, 4.422, 22.942], [5.806, 5.591, 19.298], [7.687, 10.312, 17.222], [7.536, 3.125, 22.566], [4.036, 1.654, 21.177], [9.766, 4.889, 15.722], [4.036, 6.902, 21.18], [7.534, 4.377, 20.983], [2.283, 4.42, 22.943], [7.365, 3.87, 18.942], [9.287, 5.79, 21.467], [6.89, 3.785, 15.427], [10.446, 2.859, 14.136], [9.052, 2.668, 19.083], [4.152, 10.061, 18.643], [3.965, 4.194, 18.933], [9.286, 4.419, 22.939], [0.173, 2.618, 17.211], [7.324, 9.35, 18.936], [5.787, 9.671, 22.939], [9.238, 1.195, 17.604], [9.326, 6.29, 17.386], [4.036, 3.125, 22.567], [5.934, 2.152, 14.832], [8.532, 6.735, 11.748], [4.46, 8.783, 14.382], [9.267, 5.27, 19.184], [5.254, 4.898, 15.352], [0.855, 5.102, 17.444], [3.728, 5.942, 15.244], [6.055, 9.594, 14.769], [8.362, 6.917, 15.661], [9.259, 10.433, 19.295], [6.521, 0.656, 15.815], [0.241, 2.05, 12.575], [4.98, 7.538, 15.938], [4.607, 9.326, 12.579], [6.025, 5.5, 11.327]]}, "structure_after_r2SCAN": {"cell_angstrom": [10.5, 10.5, 28.0], "elements": "O O O O O Si O Si O O O O Si O Si O Si O Si O O O O Si O Si Si Si O Si O O O Si O Si Si O Si Si O O Si O O Si O Si O O O O O O O Si Si O O O O Si O O O O O O Si O O Si O O O O Hf O Hf Hf Hf Hf O O O O O O O Hf O O O O O O Hf O Hf Hf O O O O O O Hf O O O O Hf O Hf O O O Hf O Hf O O O O Hf O O O O O Hf Hf Hf O O Hf Hf O O Hf O Hf Hf Hf O O Ta O O O W O O O Ta W O O O", "tags": "111010001010100110011111111010010001111111010010001100111010000001000010112111222221212221211121221211112122112121212222221122122212111112112112111111111111111", "positions_angstrom": [[4.142, 1.856, 10.149], [2.459, 7.671, 9.608], [3.493, 6.334, 11.554], [7.817, 4.798, 7.774], [9.578, 1.25, 9.363], [1.522, 1.25, 6.023], [5.402, 3.393, 7.517], [4.64, 0.647, 6.154], [4.957, 5.718, 17.654], [2.52, 8.545, 5.203], [4.268, 4.753, 9.553], [1.077, 5.396, 6.504], [4.459, 0.504, 9.263], [9.558, 6.74, 7.735], [8.636, 4.002, 6.618], [8.612, 0.143, 14.618], [2.069, 6.747, 10.838], [3.071, 0.876, 5.909], [10.462, 2.067, 8.376], [1.479, 5.329, 10.428], [3.514, 10.1, 14.852], [7.578, 6.777, 9.463], [4.048, 1.387, 12.884], [0.3, 4.273, 10.221], [2.887, 2.195, 15.198], [9.931, 7.583, 12.392], [9.562, 6.042, 14.928], [1.106, 8.886, 5.92], [3.557, 7.341, 16.028], [4.436, 5.568, 5.522], [0.708, 10.421, 5.46], [0.864, 3.165, 9.272], [4.964, 9.688, 5.521], [10.241, 6.297, 6.316], [1.336, 2.779, 5.418], [6.073, 9.645, 11.627], [4.582, 5.199, 11.074], [7.204, 10.578, 12.329], [3.738, 2.388, 11.619], [8.664, 10.442, 13.004], [8.773, 2.139, 16.692], [9.47, 5.037, 9.795], [2.011, 4.146, 6.05], [9.448, 9.121, 12.548], [1.316, 8.785, 7.547], [4.153, 4.334, 8.002], [2.111, 2.578, 11.708], [5.995, 3.208, 5.993], [0.04, 7.7, 5.538], [4.352, 5.691, 7.143], [10.376, 3.674, 11.717], [0.88, 7.51, 11.668], [7.597, 3.036, 5.887], [9.241, 5.176, 5.648], [3.084, 10.152, 9.194], [3.039, 1.001, 14.127], [7.272, 6.797, 11.028], [9.753, 3.099, 7.359], [6.727, 8.232, 11.376], [5.626, 4.54, 5.128], [3.855, 8.33, 7.442], [4.02, 8.399, 5.812], [4.667, 7.1, 5.076], [5.421, 1.825, 5.389], [1.115, 1.322, 7.568], [5.498, 10.234, 10.262], [2.792, 3.655, 7.403], [5.012, 0.698, 7.738], [2.661, 8.774, 8.464], [3.067, 4.83, 5.008], [4.403, 3.829, 11.947], [8.626, 5.834, 8.704], [6.618, 3.02, 18.838], [8.458, 4.816, 17.476], [3.329, 1.877, 23.239], [1.31, 10.559, 17.451], [3.121, 6.758, 17.988], [5.838, 0.249, 17.25], [8.579, 8.275, 22.812], [3.327, 5.688, 21.717], [1.579, 8.276, 22.815], [1.579, 3.024, 22.814], [8.579, 6.802, 21.424], [8.871, 7.453, 18.563], [1.578, 9.526, 21.23], [3.354, 0.296, 19.6], [1.579, 1.553, 21.425], [6.83, 7.13, 23.238], [1.579, 4.276, 21.232], [1.768, 3.738, 15.771], [10.327, 9.569, 23.186], [4.958, 6.802, 13.882], [3.376, 5.655, 19.668], [8.695, 4.79, 14.388], [10.328, 1.877, 23.238], [3.639, 8.536, 18.649], [5.079, 8.274, 22.816], [8.578, 1.552, 21.424], [7.101, 6.703, 17.616], [6.828, 5.688, 21.716], [1.552, 0.816, 13.451], [9.567, 1.224, 12.505], [3.376, 3.136, 18.995], [10.238, 7.002, 13.876], [3.328, 7.128, 23.241], [3.474, 4.79, 15.328], [6.828, 0.439, 21.714], [10.328, 7.128, 23.24], [6.908, 0.184, 19.683], [6.528, 8.346, 18.67], [5.076, 4.274, 21.233], [1.807, 9.566, 19.013], [8.578, 9.525, 21.229], [1.501, 3.779, 19.113], [5.077, 9.524, 21.231], [1.221, 7.686, 18.221], [3.326, 9.57, 23.189], [3.328, 0.439, 21.715], [1.579, 6.802, 21.425], [10.329, 0.44, 21.713], [6.828, 1.879, 23.239], [6.828, 4.32, 23.191], [6.893, 5.504, 19.533], [8.627, 10.294, 17.43], [8.578, 3.024, 22.815], [5.079, 1.552, 21.426], [10.793, 5.384, 15.801], [5.078, 6.801, 21.428], [8.576, 4.275, 21.231], [3.326, 4.319, 23.192], [8.363, 3.835, 19.224], [10.329, 5.689, 21.716], [7.847, 3.689, 15.752], [11.037, 3.14, 14.24], [10.074, 2.63, 19.294], [5.155, 9.948, 18.927], [5.017, 4.209, 19.144], [10.328, 4.318, 23.188], [1.054, 2.75, 17.32], [8.345, 9.313, 19.157], [6.829, 9.57, 23.188], [10.236, 1.188, 17.815], [10.334, 6.3, 17.691], [5.079, 3.024, 22.816], [6.672, 2.164, 15.282], [8.689, 6.686, 11.845], [4.858, 8.798, 14.584], [10.339, 5.258, 19.457], [6.302, 4.943, 15.755], [1.8, 5.149, 17.631], [4.814, 5.976, 15.454], [6.321, 9.788, 14.942], [8.838, 6.894, 16.144], [10.277, 10.386, 19.523], [7.325, 0.581, 16.04], [0.546, 2.262, 12.67], [5.98, 7.516, 16.079], [4.942, 9.264, 12.777], [6.108, 5.702, 11.348]]}, "run_times": ["melt and quench of 2 cells with the learned potential PET-MAD, 64 runs (159 atoms): 2,509 to 5,052 s each on 4 vCPUs (AMD EPYC, Intel Xeon).", "r²SCAN relaxation, 128 runs (159 atoms): 104 to 680 s each on 16 vCPUs (AMD EPYC, Intel Xeon).", "HSE06 single point, 4 runs (159 atoms): 399 to 726 s each on 16 vCPUs (AMD EPYC)."]}